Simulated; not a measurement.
{"step": "Cu(hfac)2* → Cu(CF3C(O)CC(CF3)O)(hfac)* + H*", "covered_by": "CH3CH(CH2)CH3*, 3 in the cell, or 1.6 a nm²", "abbreviations": {"CH3CH(CH2)CH3": "isobutyl, C4H9", "hfac": "hexafluoroacetylacetonate, C5HO2F6"}, "face": "θ-CuAl₂(001)", "about": "Part of a network of reactions for the thermal atomic layer deposition of CuAl2 on itself. The slab was cut from the crystal at rev-vdW-DF2's lattice (a = 6.044, c = 4.870 Å), and is 7.1 Å thick, with its lowest 55% of atoms held and Al outermost. In rev-vdW-DF2 it had the lowest surface energy of 29 endings of 9 low-index faces that aren't polar, each in its smallest cell, at chemical potentials midway between those of the film's equilibria with its two neighbouring solids. In rev-vdW-DF2's tests of this slab with Cl, CO and an adatom, a finer k-mesh than the energies' moved an energy of adsorption by up to 0.07 eV (5.8%), a wider cell (where the site was the same) by 0.02 eV (1.8%), and more held layers by 0.10 eV (8.0%), where the percentages are of those energies' mean size. The film is taken to be this form of the crystal, though it may grow in another, or be amorphous.", "method": "Plane-wave PAW DFT in our DFT code. rev-vdW-DF2 made the structures and vibrations, from starts that learned potentials proposed, and r²SCAN+rVV10, optB88-vdW and RPBE are single points on those structures. optB88-vdW is close kin to rev-vdW-DF2, so their agreement shows little. RPBE has no dispersion, so it binds large fragments too weakly, to the slab and to each other. A star marks what is adsorbed. Energies are electronic, with no zero-point energy unless they say so. PET-MAD ran with D3 dispersion. The slab is Al80Cu30, with its lowest 60 atoms held, in a cell of 1.83 nm² by 25 Å, with a dipole correction. Its k-mesh is 2×2 shifted for structures and 3×3 for energies, which are extrapolated from a Gaussian smearing of 0.2 eV. Each energy had a search for lower electronic states. rev-vdW-DF2's also tested for a magnet, and the other methods have spin only where it found one. In a bond or a structure the slab's atoms are marked (s) and the layer's (l), and z is from the slab's highest atom under the layer alone. Atoms count as bonded within 1.22 times the sum of their covalent radii plus 0.1 Å, and hollows of different stacking aren't told apart. Wavenumbers are with the slab held still, so by the reduced mass the stretch of a bond to one of its atoms is too low, by up to about half where that atom is much the lighter. The layer is held still too, so the stretch of a heavy atom's bond to one of its light atoms can be several times too low. The layer's copies are spectators, and whatever the equation names is added to them. Every structure has that same count, which stay whole on the slab but are arranged anew, and its energy is taken against the layer alone, as its own search arranged it, which needn't be the lowest way. What is added can squeeze the spectators into the rest of a small cell, which can cost more than on a wide face at this coverage. Only a metal atom that is added, bare or in a complex, may bond to spectators, and not if one of its ligands is their like. Any other bond to one counts as another species, and so as another step. Whether such a layer would form, or last at a process's temperature, isn't tested here. Each reactant and product is at its lowest found, in a cell of its own with the whole layer. But Cu(hfac)2* was sought by landing the free molecule, so a lower form may lie behind a barrier. A path may pass through such a form, and the values still count from the given one.", "the_layer_alone_in_rev-vdW-DF2": {"copies_by_their_bonds": {"C to 1 Al": 3}}, "search": "The learned potential PET-MAD began 18 scans and 40 guesses with the bonds half made, tried tops in 64 further arrangements of the spectators, and refined the lowest. DFT tried 3 of its lowest paths, and a lower one may exist. Moves between sites, of the spectators too, are taken to be faster than the step.", "known_errors": ["Against 15 barriers of small molecules on Ru, Rh, Ir and NiAl, derived from measurements (three are those of functionals that match molecular beams, one of them RPBE), the mean absolute error was 0.41 eV (46% of the mean size) in rev-vdW-DF2, 0.50 (55%) in r²SCAN+rVV10, 0.35 (39%) in optB88-vdW and 0.16 (18%) in RPBE. On average rev-vdW-DF2 put the 7 from the gas 0.56 eV (77%) too low, the 5 splittings on the surface 0.29 eV (31%) too low and the 3 recombinations 0.28 eV (22%) too high. In rev-vdW-DF2, 29 differences between them of over 0.2 eV (0.87 on average) were 58% off, and 86% had the right sign. So rev-vdW-DF2 missed our pass mark (0.2 eV and 25%, with differences under 50% off and 85% right in sign). RPBE met it. Trends between faces are barely tested. No measured case had a halogen, a precursor or a large ligand, or was on Mo or a silicide.", "In all 26 whole reactions that were checked against tabulated enthalpies (of metal halides, carbonyls and RuO₄), all four methods put the way from the gaseous precursor to the film too far uphill, by a mean 1.6 to 1.9 eV a molecule (47% to 57% of the mean size). Their spread doesn't show this error, and how it's shared among the steps is unknown.", "That check is of clean faces. Among spectators only two values were checked, water's binding among O on Ru and CO's barrier to burning among O on Rh (with 0.44 of a layer, against the measured 0.5), and the mean absolute error was 0.18 eV (20% of the mean size) in rev-vdW-DF2, 0.33 (37%) in r²SCAN+rVV10, 0.18 (21%) in optB88-vdW and 0.27 (30%) in RPBE. These are too few for a pass.", "A lower arrangement may exist. A fragment that is no step's reactant has seldom had such a start.", "Of 161 random states and tops on covered faces, a search twice as long from another seed found one lower by over 0.1 eV for 29 (18%), by 1.12 eV at most, and only a higher one for 25. It found one for 1 of the 2 that had none.", "In 14 random cases with no spin in the narrower cells, VASP's r²SCAN+rVV10 gave the saddles' heights over their two ends within 0.008 eV of this program's on average (1.0% of their mean size), and 0.04 eV at worst."], "outcome": "The top is a saddle that was converged on DFT's forces, with a negative curvature along its mode. DFT relaxations from its two sides gave the structures before and after it. Those could stop at 0.05 eV/Å, so either may be a shelf and no true minimum.", "top_above_the_reactants_eV": {"covered": {"rev-vdW-DF2": 2.28, "r²SCAN+rVV10": 2.69, "optB88-vdW": 2.17, "RPBE": 2.32, "range": "0.52 eV, 22% of their mean size (0.52 eV without RPBE)"}, "clean": {"rev-vdW-DF2": 2.24, "r²SCAN+rVV10": 2.59, "optB88-vdW": 2.13, "RPBE": 2.33}}, "top_above_the_free_molecule_eV": {"covered": {"rev-vdW-DF2": -3.78, "r²SCAN+rVV10": -4.0, "optB88-vdW": -4.52, "RPBE": 0.18, "range": "4.70 eV, 151% of their mean size (0.74 eV without RPBE)", "signs": "differ, but only by RPBE's"}, "clean": {"rev-vdW-DF2": -3.92, "r²SCAN+rVV10": -3.91, "optB88-vdW": -4.46, "RPBE": -0.94}}, "rise_of_the_top_from_the_clean_face_eV": {"rev-vdW-DF2": 0.14, "r²SCAN+rVV10": -0.09, "optB88-vdW": -0.06, "RPBE": 1.13, "range": "1.22 eV, 344% of their mean size (0.23 eV without RPBE)", "signs": "differ"}, "entrance": "PET-MAD pressed the molecule through the layer onto the slab and lifted it off in several ways, and DFT relaxed only the highest point of the lowest one or two, with the height of its centre held and springs that keep its bonds from stretching far, which can raise it. A point whose layer then moved by over 0.8 Å is passed over, so the easiest way in may be lower. It lay 5.9 Å from the slab, and at -0.44 eV against the free molecule in rev-vdW-DF2. So no clear barrier over the gas was seen, but the potential may hide one further in. The layer moved by up to 0.4 Å in that relaxation, so a point further in may lie higher.", "rates": {"about": "By transition-state theory, at kT/h over the highest in free energy of the top and the two sides, with no tunnelling, diffusion or count of equivalent paths. Where two fragments meet, a constant is per site, and is to be multiplied by both coverages. The adsorbate's atoms vibrate harmonically on a rigid slab, with imaginary modes and those under 50 cm⁻¹ raised to that, which understates the entropy of what is loosely bound. They leave out the layer's own vibrations and the entropy of its arrangements. The products apart have no energy here, so no rise to them is counted.", "°C": [200, 300, 400], "forward": {"rev-vdW-DF2_zero_point_change_to_the_top_eV": -0.23, "rev-vdW-DF2_prefactor_over_the_top_at_300_°C_per_s": "5.1e+12", "log10_rate_constant_per_s": {"rev-vdW-DF2": [-9.1, -5.2, -2.5], "r²SCAN+rVV10": [-13.5, -8.9, -5.6], "optB88-vdW": [-8.0, -4.3, -1.7], "RPBE": [-9.6, -5.7, -2.9], "range": [5.5, 4.6, 3.9], "range_without_RPBE": [5.5, 4.6, 3.9]}}, "from_the_gas": {"about": "Of an ideal gas that is trapped at every collision, and then either leaves or takes this step, on 15 sites a nm². It assumes a free way to where the path begins, which may be a ready hole in the layer, so the real chance may be orders of magnitude lower.", "collisions_per_site_and_s_at_10_Pa": [3700.0, 3400.0, 3100.0], "log10_chance_per_collision_if_the_way_in_is_free": {"rev-vdW-DF2": [0.0, 0.0, 0.0], "r²SCAN+rVV10": [0.0, 0.0, 0.0], "optB88-vdW": [0.0, 0.0, 0.0], "RPBE": [-7.3, -7.4, -7.3], "range": [7.3, 7.4, 7.3], "range_without_RPBE": [0.0, 0.0, 0.0]}}}, "in_rev-vdW-DF2": {"apart": {"Cu(hfac)2*": "Cu to 3 Al and 1 Cu; O to 1 Al (×3); C to 1 Al (×2); F to 1 Al; O to 2 Al"}, "along_the_path": {"before": {"eV_against_the_top_on_the_structures_mesh": -2.12, "parting_C4–H5_Å": 1.1, "bonded": "Cu to 3 Al; C to 1 Al (×3); O to 2 Al (×2); O to 1 Al"}, "top": {"eV_against_the_top_on_the_structures_mesh": 0.0, "parting_C4–H5_Å": 1.81, "bonded": "Cu to 3 Al; C to 1 Al (×3); H to 1 Al; O to 2 Al (×2); O to 1 Al"}, "after": {"eV_against_the_top_on_the_structures_mesh": -1.19, "parting_C4–H5_Å": 3.18, "bonded": "Cu to 3 Al; C to 1 Al (×3); H to 2 Al; O to 2 Al (×2); O to 1 Al"}}, "at_the_top": {"bonds_to_the_slab_Å": {"Cu1–Al(s)": [2.4, 2.41, 2.93], "C4–Al(s)": [2.05], "H5–Al(s)": [1.92], "C6–Al(s)": [2.06], "O7–Al(s)": [1.86, 1.89], "O16–Al(s)": [1.84], "C20–Al(s)": [2.08], "O21–Al(s)": [1.86, 2.02]}, "own_bonds_Å": {"Cu1–O2": 1.95, "O2–C3": 1.28, "C3–C4": 1.41, "C4–C6": 1.49, "C6–O7": 1.53, "C6–C8": 1.52, "C8–F9": 1.36, "C8–F10": 1.38, "C8–F11": 1.35, "C3–C12": 1.54, "C12–F13": 1.35, "C12–F14": 1.38, "C12–F15": 1.34, "Cu1–O16": 2.16, "O16–C17": 1.35, "C17–C18": 1.34, "C18–C20": 1.49, "C20–O21": 1.47, "C20–C22": 1.52, "C22–F23": 1.39, "C22–F24": 1.35, "C22–F25": 1.35, "C17–C26": 1.51, "C26–F27": 1.37, "C26–F28": 1.36, "C26–F29": 1.35}, "bader_charge_e": -6.15, "bader_charges_e": {"Cu1": -0.24, "O2": -1.11, "C3": 0.78, "C4": -0.59, "C6": -0.17, "O7": -1.4, "C8": 1.7, "F9": -0.64, "F10": -0.65, "F11": -0.62, "C12": 1.71, "F13": -0.64, "F14": -0.65, "F15": -0.62, "O16": -1.33, "C17": 0.57, "C18": -0.02, "C20": -0.08, "O21": -1.4, "C22": 1.68, "F23": -0.69, "F24": -0.62, "F25": -0.63, "C26": 1.72, "F27": -0.63, "F28": -0.62, "F29": -0.63}, "work_function_eV": {"the_layer_alone": 4.12, "with_it": 4.71}, "wavenumbers_cm-1": "1309i 41 45 52 53 60 69 70 73 74 81 93 94 99 114 116 128 141 151 160 168 182 190 212 229 239 244 266 287 291 307 308 325 365 372 400 418 442 457 461 483 485 498 505 512 519 548 557 566 591 609 627 657 662 674 687 708 721 734 740 777 803 831 841 886 930 948 991 996 1008 1035 1046 1052 1086 1088 1103 1121 1128 1143 1177 1195 1265 1287 1331 1407 1661 3112", "to_the_nearest_spectators_Å": ["Cu1–H(l) 2.38", "F23–H(l) 2.52", "C18–H(l) 2.58"], "structure_Å": "Cu1 0.00 0.00 1.51; O2 -1.17 1.03 2.68; C3 -1.83 2.08 2.36; C4 -2.94 2.17 1.50; H5 -3.71 3.78 1.18; C6 -3.85 1.00 1.29; O7 -3.12 -0.22 0.72; C8 -4.52 0.52 2.57; F9 -5.33 1.50 3.05; F10 -5.31 -0.57 2.32; F11 -3.69 0.16 3.57; C12 -1.21 3.36 2.97; F13 -2.05 4.42 2.97; F14 -0.09 3.73 2.26; F15 -0.83 3.15 4.23; O16 0.75 -2.02 1.67; C17 1.16 -2.90 2.61; C18 1.01 -4.24 2.55; H19 1.44 -4.83 3.35; C20 0.25 -4.99 1.52; O21 -0.73 -4.13 0.84; C22 -0.43 -6.11 2.28; F23 -1.42 -6.74 1.54; F24 -1.06 -5.72 3.42; F25 0.47 -7.06 2.63; C26 1.89 -2.24 3.75; F27 2.99 -1.57 3.30; F28 1.10 -1.32 4.36; F29 2.30 -3.12 4.69; Al(s) 0.14 -2.51 0.01; Al(s) -1.58 -0.03 -0.31; Al(s) 1.15 0.54 -0.52; Al(s) -2.55 3.20 -0.23; Al(s) -5.20 1.28 -0.23; Al(s) -3.98 -1.53 -0.33; Al(s) 1.38 -5.53 -0.14; Al(s) -1.86 -4.50 -0.59; H(l) 1.74 1.47 2.19; H(l) -2.98 -4.81 1.99; H(l) 3.58 -4.16 2.45"}}, "doubts": ["Some of these results are doubtful; see the notes after them."], "notes_on_the_results": {"doubts": ["Cu(hfac)2*, with the layer, moves an atom of the slab by about 0.99 Å, so it doesn't simply lie on the face as that was cut.", "In rev-vdW-DF2 1 of 4 starts of Cu(hfac)2* didn't stay as they were. The lowest of those became Cu(hfac)* + hfac*, 0.06 eV below the given state, which may be short-lived.", "On PET-MAD 20 of 112 starts of Cu(hfac)2* broke up, so it may split where it reaches the slab, as most of those starts put it in a ready hole in the layer. Its state is only the lowest that stayed whole.", "On PET-MAD 41 of 112 starts of Cu(hfac)2* on the clean face broke up, so it may split as it lands. Its state is only the lowest that stayed whole.", "The top, with the layer, moves an atom of the slab by about 0.95 Å, so it doesn't simply lie on the face as that was cut.", "The clean face's top moves an atom of the slab by 0.8 Å, so it doesn't simply lie on the face as that was cut."]}, "run_times": ["a search for a fragment's layers with the learned potential PET-MAD (266 atoms): 10,090 s on 16 vCPUs (AMD EPYC).", "anneals by molecular dynamics, and relaxations with a learned potential, and not DFT (149 atoms): 92 s on one shared H100.", "relaxations with a learned potential, and not DFT (149 atoms): 2 s on one shared H100.", "rev-vdW-DF2 relaxation of a slab in our DFT code, 5 runs (149 atoms): 176 to 1,263 s each on 16 vCPUs (AMD EPYC, Intel Xeon).", "rev-vdW-DF2 single point on a slab in our DFT code, with a search for lower electronic states, 6 runs (149 to 178 atoms): 40 to 726 s each on 16 vCPUs (AMD EPYC, Intel Xeon).", "a search for a fragment's poses with the learned potential PET-MAD (139 atoms): 3,090 s on 16 vCPUs (AMD EPYC).", "a search for a step's saddles with the learned potential PET-MAD, 2 runs (139 to 178 atoms): 3,130 to 4,280 s each on 16 vCPUs (AMD EPYC).", "a search for a fragment's poses among spectators with the learned potential PET-MAD (178 atoms): 4,830 s on 16 vCPUs (AMD EPYC).", "rev-vdW-DF2 search for a saddle and its ends in our DFT code, with the learned potential PET-MAD choosing the steps (178 atoms): 7,528 s on 16 vCPUs (Intel Xeon).", "r²SCAN+rVV10 single point on a slab in our DFT code, with a search for lower electronic states, 3 runs (149 to 178 atoms): 265 to 538 s each on 16 vCPUs (AMD EPYC, Intel Xeon).", "optB88-vdW single point on a slab in our DFT code, with a search for lower electronic states, 3 runs (149 to 178 atoms): 76 to 354 s each on 16 vCPUs (AMD EPYC, Intel Xeon).", "RPBE single point on a slab in our DFT code, with a search for lower electronic states, 3 runs (149 to 178 atoms): 55 to 313 s each on 16 vCPUs (AMD EPYC, Intel Xeon).", "rev-vdW-DF2 force constants of an adsorbate by finite differences in our DFT code, 5 runs (178 atoms): 878 to 2,339 s each on 16 vCPUs (AMD EPYC, Intel Xeon)."]}